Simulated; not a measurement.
{"title": "Cl* → Cl(g), at a surface Si atom on otherwise H-covered 3C-SiC(001)-2×1", "sort": "desorption of a radical", "process": "epitaxy on 3C-SiC from the vapour, or its doping, pretreatment or contamination", "equation": "Cl* → Cl(g)", "surface": "H-covered 3C-SiC(001)-2×1: rows of dimers, eight to a cell, on the face that ends in Si. Each dangling bond bears H, except at the reacting site. The site is the two atoms of one dimer (Si and Si), of which the first bears Cl and the second H. The step takes place at the first of those two atoms. In the equation, * marks a group on the surface.", "series": [{"series": "desorption of a radical, as the reaction changes (crystal: 3C-SiC; face: (001)-2×1; cover of the other sites: H; other atom's group: H; at a surface Si atom)", "what_changes": "the reaction", "here": "Cl* → Cl(g)"}, {"series": "desorption of a radical, as the crystal changes (reaction: Cl* → Cl(g); face: (001)-2×1; cover of the other sites: H; other atom's group: H)", "what_changes": "the crystal", "here": "3C-SiC, at a surface Si atom"}], "method": {"slab": "The slab has 7 atomic layers, and was built at the bulk's r²SCAN+rVV10 lattice constants. Its lowest two layers are held, as is the underside's ending of H on dimers. The top's reconstruction and cover were chosen, and weren't tested against others. For this record DFT relaxed all but the 48 held atoms of the slab's 144 (Si₆₄C₄₈H₃₁Cl), in a periodic cell of 12.31 by 12.31 Å at 90° (1.52 nm²) that is 22.5 Å high.", "dft": "Plane-wave PAW DFT in our DFT code, with a cutoff of 510 eV (around which the plane waves fade out), a 2×2 mesh of k-points shifted from Γ by 0.5 and 0.5 of a step, Gaussian smearing of 0.02 eV and a dipole correction. Each gas is one molecule in a box, at the same cutoff. Structures were converged on r²SCAN+rVV10's own forces, to 0.03 eV/Å unless a doubt says otherwise, by our optimiser, in which a learned potential only chooses the next point. Each energy is then a single point with a search for lower electronic states, magnetic ones included. The values in HSE06-D3(BJ), rev-vdW-DF2, RPBE and ωB97M-V are such single points on r²SCAN+rVV10's structures, and not those methods' own minima or saddles. RPBE has no dispersion term, so can put a state that dispersion binds, as it does a large adsorbed molecule, far too high.", "search": "Where a state's sites or forms were searched, that was done with the potential PET-MAD (PET-MAD-S 1.6, learned from r²SCAN without spin), with D3(BJ) added. DFT relaxed the lowest few, and its lowest is given, passing over any that were seen to have split or swapped atoms. A lower form may exist."}, "known_errors": ["Too few measurements were found to check this sort of step. Against the measured barrier to methyl's desorption from GaAs(001), whose face and coverage needn't be ours, r²SCAN+rVV10 was 0.37 eV too low (19% of its size). On the same structures the error was 0.26 eV (13%) in HSE06-D3(BJ), 0.36 eV (18%) in rev-vdW-DF2, 0.74 eV (38%) in RPBE.", "On our structures, mostly of non-metals, VASP's single points repeated 133 of r²SCAN+rVV10's barriers to 0.008 eV on average (1% of their mean size), and 159 reaction energies to 0.012 eV (1%). A finer k-mesh moved such values by under 0.01 eV on average (under 1%), and by 0.17 eV at most.", "Energies are electronic ones, extrapolated to no smearing, with no zero-point, thermal or entropy terms and no spin–orbit coupling. They hold for this slab and coverage, and the slab's size wasn't varied for this case."], "values": [{"quantity": "desorption energy", "definition": "The energy that it takes to break the Si–Cl bond and carry the radical to the gas, with the surface relaxed before and after. No path between the two was calculated.", "eV": {"r²SCAN+rVV10": 4.5, "HSE06-D3(BJ)": 4.63, "rev-vdW-DF2": 4.45, "RPBE": 3.97, "ωB97M-V": 4.72}, "agreement": "The slab's 4 methods with dispersion agree on the sign, and span 0.27 eV, or 6% of r²SCAN+rVV10's value. RPBE, without dispersion, has the same sign as r²SCAN+rVV10."}], "states": {"about": "All of these are r²SCAN+rVV10's, unless a key names another method. An atom's number is its place in the cell, and a bonded neighbour is any atom within about 1.3 times the sum of the covalent radii, which at a saddle can be a mere contact. Bader's charges are left out where their basins were doubtful, and on a slab with covalent bonds between like atoms, where their signs can mislead. Löwdin's are on another scale, and are too positive by the electrons that their orbitals miss, as their mean shows. Atoms' moments are Hirshfeld's. A slab's gap and edges are those of the whole thin slab at its k-points, surface states and underside included, so they aren't the material's own. Those points omit Γ, so they can overstate even the slab's gap, and serve only to compare states. The dipole is the whole cell's, and is positive where its positive end is on top.", "each": [{"state": "the surface before", "formula": "Si₆₄C₄₈H₃₁Cl", "forms_relaxed_by_dft": 2, "bonded_neighbours_Å": {"Si11": "C23 1.88, C27 1.88, Cl144 2.08, Si12 2.35", "Cl144": "Si11 2.08"}, "loewdin_charges_e": {"Si11": 0.83, "Cl144": -0.24, "mean of all atoms": 0.04}, "gap_eV": {"r²SCAN+rVV10": 2.5, "HSE06-D3(BJ)": 3.04}, "band_edges_from_the_vacuum_eV": {"r²SCAN+rVV10": {"highest_filled": -5.64, "lowest_empty": -3.14}, "HSE06-D3(BJ)": {"highest_filled": -5.97, "lowest_empty": -2.93}}, "dipole_e_Å": 0.02, "positions_Å": "Si11 6.56 6.16 13.78; Si12 8.91 6.16 13.77; C23 6.17 4.61 12.78; C27 6.17 7.70 12.78; Cl144 5.88 6.16 15.74"}, {"state": "the surface after", "formula": "Si₆₄C₄₈H₃₁", "forms_relaxed_by_dft": 2, "bonded_neighbours_Å": {"Si11": "C23 1.89, C27 1.89, Si12 2.39"}, "loewdin_charges_e": {"Si11": 0.49, "mean of all atoms": 0.04}, "moments_muB": {"cell": 1.0, "Si11": 0.58}, "gap_eV": {"r²SCAN+rVV10": 1.61, "HSE06-D3(BJ)": 2.01}, "band_edges_from_the_vacuum_eV": {"r²SCAN+rVV10": {"highest_filled": -5.09, "lowest_empty": -3.47}, "HSE06-D3(BJ)": {"highest_filled": -5.32, "lowest_empty": -3.32}}, "dipole_e_Å": 0.11, "positions_Å": "Si11 6.50 6.15 13.79; Si12 8.89 6.16 13.79; C23 6.17 4.61 12.76; C27 6.17 7.71 12.75"}, {"state": "Cl in the gas", "formula": "Cl", "bonded_neighbours_Å": {"Cl1": "none"}, "loewdin_charges_e": {"Cl1": 0.01, "mean of all atoms": 0.01}, "moments_muB": {"molecule": 1.0, "Cl1": 1.0}}]}, "run_times": ["relaxations with the learned potential PET-MAD and D3(BJ), 2 runs (143 to 144 atoms): 33 to 43 s each on 8 vCPUs (AMD EPYC).", "r²SCAN+rVV10 relaxation in our DFT code, with the learned potential PET-MAD choosing the steps, 4 runs (143 to 144 atoms): 120 to 427 s each on 16 vCPUs (AMD EPYC, Intel Xeon).", "r²SCAN+rVV10 single point in our DFT code, with a search for lower electronic states, 4 runs (143 to 144 atoms): 147 to 282 s each on 16 vCPUs (AMD EPYC, AMD EPYC 9755, Intel Xeon).", "rev-vdW-DF2 single point in our DFT code, with a search for lower electronic states, 2 runs (143 to 144 atoms): 119 to 128 s each on 16 vCPUs (AMD EPYC 9755, Intel Xeon).", "RPBE single point in our DFT code, with a search for lower electronic states, 2 runs (143 to 144 atoms): 135 to 161 s each on 16 vCPUs (AMD EPYC 9755, Intel Xeon).", "HSE06-D3(BJ) single point in our DFT code, with a search for lower electronic states (144 atoms): 21 s on one H100.", "ωB97M-V single point in our DFT code, with a search for lower electronic states (144 atoms): 61 s on one H100.", "HSE06-D3(BJ) single point in our DFT code, with a search for lower electronic states (143 atoms): 819 s on 16 vCPUs (AMD EPYC).", "ωB97M-V single point in our DFT code, with a search for lower electronic states (143 atoms): 2,572 s on 16 vCPUs (AMD EPYC).", "r²SCAN+rVV10 relaxation of a molecule in our DFT code, with the learned potential PET-MAD choosing the steps (1 atoms): 79 s on 8 vCPUs (AMD EPYC).", "r²SCAN+rVV10 single point of a molecule in our DFT code, with a search for lower electronic states (1 atoms): 112 s on 8 vCPUs (AMD EPYC).", "rev-vdW-DF2 single point of a molecule in our DFT code, with a search for lower electronic states (1 atoms): 89 s on 8 vCPUs (AMD EPYC).", "RPBE single point of a molecule in our DFT code, with a search for lower electronic states (1 atoms): 29 s on 8 vCPUs (AMD EPYC).", "HSE06-D3(BJ) single point of a molecule in our DFT code, with a search for lower electronic states (1 atoms): 28 s on 8 vCPUs (AMD EPYC).", "ωB97M-V single point of a molecule in our DFT code, with a search for lower electronic states (1 atoms): 81 s on 8 vCPUs (AMD EPYC)."]}